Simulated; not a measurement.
{"formula": "BaBiO3", "space_group": "P2_1/c", "property": "point defect", "of": {"defect": "Bi vacancy", "site": ["Bi", "2d", 0.5, 0, 0.5]}, "method": {"name": "r²SCAN supercell at one k-point, searched from several starting structures in PBEsol, corrected for its size, and set against HSE06's band edges", "program": "VASP 6.6.1, with our DFT code for the band edges and the permittivity, and pydefect 0.10.1 for the correction", "known_error": "This sort of defect wasn't checked systematically, but donors' levels deeper than 0.1 eV were 0.4 eV from measured ones on average, and anion vacancies' 0.6 eV; formation energies were 0.5 eV off for Schottky and Frenkel pairs, nearly all in halides, and a like calculation of neutral oxygen vacancies was 0.8 eV off."}, "notes": ["O₂ is taken as no richer than at 1000 K and 1 bar, and all else is at 0 K."], "caution": "Some of these results are doubtful; see the notes after them.", "values": {"host_band_gap_eV": 0.7, "stable_charges": [3, 1, 0], "further_charges_may_be_stable": true, "transition_levels": [{"charges": "+3/+1", "above_valence_band_eV": 0.44, "below_conduction_band_eV": 0.26}, {"charges": "+1/0", "above_valence_band_eV": 0.7, "below_conduction_band_eV": 0.0, "kind": "shallow donor"}], "formation_energy_with_fermi_level_at_valence_band_top_eV": {"+3": 0.37, "+1": 1.25, "0": 1.95}, "formation_energy_with_fermi_level_in_mid_gap_eV": 1.42, "growth_for_these_energies": {"favours_the_defect": "most", "chemical_potentials_from_elements_at_0_K_eV": {"Bi": -1.99}, "in_equilibrium_with": ["O₂ gas at 1000 K and 1 bar", "solid Ba₃Bi₂O₇ (structure by analogy)"]}, "opposite_growth": {"chemical_potentials_from_elements_at_0_K_eV": {"Bi": -1.72}, "in_equilibrium_with": ["solid Ba₂Bi₂O₅ from the Materials Project", "solid BaBi₂O₄ (structure by analogy)"], "adds_to_formation_energy_eV": 0.27}}, "structure": {"cell": {"a": 6.2, "b": 6.154, "c": 10.645, "beta": 125.31}, "sites": [["Ba", "4e", 0.243, 0.0103, 0.7491], ["Bi", "2a", 0, 0, 0], ["Bi", "2d", 0.5, 0, 0.5], ["O", "4e", 0.1871, 0.2455, 0.461], ["O", "4e", 0.2127, 0.7295, 0.4616], ["O", "4e", 0.3103, 0.0071, 0.2395]], "relaxed_in": "r²SCAN", "starting_structure": "a measured one from the Crystallography Open Database"}, "ground_state": {"method": "r²SCAN", "program": "our DFT code", "energy_above_hull_meV_per_atom": 0, "magnetic_order": "none"}, "notes_on_the_results": {"notes": ["Charges from +3 to −1 were calculated, in a supercell of 80 atoms whose images lie 12.3 Å apart. There, at one mean-value k-point, away from Γ, VASP relaxed 16 defect structures with PBEsol, and then, with r²SCAN, the best at each charge that the defect held. A relaxation stops, often at its first step in the second functional, once it is predicted to gain under 4 meV more in the first or 8 meV in the second, and that gain is counted. One that runs out of steps may have up to 50 meV left. The size correction (after Kumagai and Oba) uses a static permittivity of 31 to 39 by axis. Of two sites it is on the one that is lowest at a charge of +1, by 0.24 eV in PBEsol. Its other charges were started only there, and on another site its levels may differ.", "Aligned by the mean electrostatic potential, HSE06's valence-band top lies 0.32 eV below r²SCAN's, and its conduction-band bottom 0.09 eV above r²SCAN's, whose gap is 0.29 eV with the supercell's settings. These values leave out spin–orbit coupling, which narrows the ground state's gap by 0.08 eV. Unless it is said below, a deep level stays put while those edges move, so its depth changes by that edge's shift.", "The level (+3/+1) is where those two charges cross, but the charge +2 may be stable between them, since not every starting structure settled in the search for a distortion that traps its electron. The charge of +1 may not be stable at all, since the state at a charge of +2 may lie lower. The level (+1/0) is shallow: no deeper state of its electron was found by a search that began in PBEsol, and a hydrogen-like model with a calculated band mass of 0.26 free-electron masses binds it by under 0.01 eV.", "At a charge of +1, its 6 nearest O (at first 2.30 Å away) move about 0.05 Å outwards. At a charge of +3, its 6 nearest O (at first 2.30 Å away) move about 0.05 Å outwards.", "Not every starting structure settled in the search for a distortion that traps an electron at a charge of +3, so a lower state at a charge of +2 may have been missed.", "These further numbers aren't settled. With a calculated band mass of 0.26 free-electron masses, a hydrogen-like model would bind the electron at a charge of +2 by roughly 0.028 eV.", "A separate search, for the crystal's doping limits, found this defect lower, with a formation energy at the valence-band top of 3.35 eV at a charge of −3, though perhaps on another site. So a stable charge or a level may be missing or wrong here.", "With the Fermi level at the valence-band top, the formation energy is 2.92 eV at a charge of −1. By these runs that charge is never stable, and in a larger cell the defect may not keep it.", "The remaining notes are on the crystal's structure and ground state.", "In r²SCAN, a gap as narrow as this crystal's is often half the real one, or less."]}, "run_times": {"this_property": ["Our DFT code, r²SCAN single point (20 atoms, 36 k-points): 12 s on 4 vCPUs (AMD EPYC).", "Our DFT code, r²SCAN single point (20 atoms, 108 k-points): 12 s on 16 vCPUs (AMD EPYC).", "Our DFT code, HSE06 single point with band energies (20 atoms, 48 k-points, bands at 7 k-points): 5.0 min on 16 vCPUs (AMD EPYC).", "Our DFT code, r²SCAN single point with band energies (20 atoms, 75 k-points, bands at 4 k-points): 9 s on 16 vCPUs (AMD EPYC).", "Our DFT code, r²SCAN DFPT Γ-point phonons, permittivity and Born charges with their ground state (20 atoms, 72 k-points, 384-point k-mesh for the density and further k-points of its own for the field's response): 4.7 min on 16 vCPUs (AMD EPYC).", "pydefect, finite-size charge corrections, 16 runs: 2 to 3 s each on 4 vCPUs (AMD EPYC), summing to 35 s.", "Its runs, timed or not, include those on the perfect crystal, and any on an element, but not those behind its hull of competing phases."]}}